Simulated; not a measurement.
{"series": "PH2*, on the clean faces of conductors", "what_changes": "the face", "about": "These values are gathered from the members' own records, and the series may have further members that aren't given here. A pair of members is compared in the methods that have both. The methods disagree on it if two put it in opposite orders, each by more than any stated margin, and it's otherwise too close to tell if one is within that margin. Signs are counted likewise. A percentage is null where the mean size is within the margin. Agreement between methods doesn't show that they're right.", "quantities": [{"quantity": "the energy of PH3(g) → PH2* + 0.5 H2(g), in eV", "methods_and_checks": ["Plane-wave PAW DFT. rev-vdW-DF2 made the structures and vibrations, from starts that learned potentials proposed, and r²SCAN+rVV10, optB88-vdW and RPBE are single points on those structures. optB88-vdW is close kin to rev-vdW-DF2, so their agreement shows little, and RPBE has no dispersion, so it binds large fragments too weakly. A star marks what is adsorbed. Each fragment is alone in its cell on a clean face, where a film that grows is crowded and rough. Energies are electronic, with no zero-point energy unless they say so. Against 9 binding energies of H, O and small molecules on Ru, Rh and Ir, derived from measurements, the mean absolute error was 0.33 eV (29% of the mean size) in rev-vdW-DF2, 0.49 (43%) in r²SCAN+rVV10, 0.33 (29%) in optB88-vdW and 0.29 (25%) in RPBE. In rev-vdW-DF2, all of them were too strong. RPBE's error is mostly that of NH₃ and two alkanes, which it binds too weakly or not at all. In rev-vdW-DF2, 7 differences between them of over 0.2 eV (0.61 on average) were 25% off, and 100% had the right sign. So rev-vdW-DF2 missed our pass mark (0.2 eV and 25%, with differences under 50% off and 85% right in sign). Trends between faces are barely tested. No measured case had a halogen, a precursor or a large ligand, or was on Mo or a compound."], "members": [{"member": "CoAl(110)", "rev-vdW-DF2": -2.04, "r²SCAN+rVV10": -2.32, "optB88-vdW": -1.93, "RPBE": -1.53}, {"member": "CoSi(100)", "rev-vdW-DF2": -1.24, "r²SCAN+rVV10": -1.41, "optB88-vdW": -1.2, "RPBE": -0.76}, {"member": "CoSi₂(110)", "rev-vdW-DF2": -1.18, "r²SCAN+rVV10": -1.37, "optB88-vdW": -1.15, "RPBE": -0.73}, {"member": "CoSi₂(111)", "rev-vdW-DF2": -1.05, "r²SCAN+rVV10": -1.33, "optB88-vdW": -0.96, "RPBE": -0.59}, {"member": "CsCl-type RuSi(110)", "rev-vdW-DF2": -1.4, "r²SCAN+rVV10": -1.5, "optB88-vdW": -1.3, "RPBE": -0.87}, {"member": "Cu(111)", "rev-vdW-DF2": -0.72, "r²SCAN+rVV10": -1.0, "optB88-vdW": -0.68, "RPBE": -0.2}, {"member": "Ir(111)", "rev-vdW-DF2": -2.17, "r²SCAN+rVV10": -2.5, "optB88-vdW": -2.08, "RPBE": -1.59}, {"member": "IrAl(110)", "rev-vdW-DF2": -1.97, "r²SCAN+rVV10": -2.28, "optB88-vdW": -1.84, "RPBE": -1.52}, {"member": "IrSi(011)", "rev-vdW-DF2": -1.48, "r²SCAN+rVV10": -1.68, "optB88-vdW": -1.41, "RPBE": -0.97}, {"member": "MnP-type RhSi(011)", "rev-vdW-DF2": -1.14, "r²SCAN+rVV10": -1.23, "optB88-vdW": -1.07, "RPBE": -0.58}, {"member": "Mo(110)", "rev-vdW-DF2": -2.05, "r²SCAN+rVV10": -2.23, "optB88-vdW": -1.93, "RPBE": -1.48}, {"member": "Mo₃Si(110)", "rev-vdW-DF2": -1.08, "r²SCAN+rVV10": -1.08, "optB88-vdW": -1.02, "RPBE": -0.61}, {"member": "Mo₅Si₃(110)", "rev-vdW-DF2": -1.83, "r²SCAN+rVV10": -1.94, "optB88-vdW": -1.79, "RPBE": -1.33}, {"member": "NiAl(100)", "rev-vdW-DF2": -1.59, "r²SCAN+rVV10": -1.73, "optB88-vdW": -1.59, "RPBE": -1.19}, {"member": "NiAl(110)", "rev-vdW-DF2": -0.95, "r²SCAN+rVV10": -1.2, "optB88-vdW": -0.85, "RPBE": -0.47}, {"member": "NiSi(010)", "rev-vdW-DF2": -1.27, "r²SCAN+rVV10": -1.44, "optB88-vdW": -1.22, "RPBE": -0.78}, {"member": "NiSi(111)", "rev-vdW-DF2": -1.07, "r²SCAN+rVV10": -1.27, "optB88-vdW": -1.01, "RPBE": -0.65}, {"member": "NiSi₂(111)", "rev-vdW-DF2": -0.76, "r²SCAN+rVV10": -0.86, "optB88-vdW": -0.79, "RPBE": -0.39}, {"member": "Ni₂Al₃(10-11)", "rev-vdW-DF2": -1.44, "r²SCAN+rVV10": -1.56, "optB88-vdW": -1.46, "RPBE": -1.11}, {"member": "Pt(111)", "rev-vdW-DF2": -2.09, "r²SCAN+rVV10": -2.44, "optB88-vdW": -1.99, "RPBE": -1.46}, {"member": "PtSi(011)", "rev-vdW-DF2": -1.02, "r²SCAN+rVV10": -1.18, "optB88-vdW": -1.03, "RPBE": -0.69}, {"member": "Rh(100)", "rev-vdW-DF2": -2.15, "r²SCAN+rVV10": -2.43, "optB88-vdW": -2.09, "RPBE": -1.56}, {"member": "Rh(111)", "note": "In DFT 1 of its 2 starts didn't stay whole, and the lowest of those became PH* + H*, so this minimum may be a high and short-lived one, whose energy is no guide to how strongly the face binds it.", "rev-vdW-DF2": -2.01, "r²SCAN+rVV10": -2.28, "optB88-vdW": -1.94, "RPBE": -1.43}, {"member": "Rh(211)", "note": "In DFT 1 of its 6 starts didn't stay whole, and the lowest of those became PH* + H*, so this minimum may be a high and short-lived one, whose energy is no guide to how strongly the face binds it.", "rev-vdW-DF2": -2.11, "r²SCAN+rVV10": -2.35, "optB88-vdW": -2.07, "RPBE": -1.63}, {"member": "RhAl(110)", "rev-vdW-DF2": -1.7, "r²SCAN+rVV10": -1.93, "optB88-vdW": -1.59, "RPBE": -1.22}, {"member": "Ru(0001)", "rev-vdW-DF2": -2.22, "r²SCAN+rVV10": -2.48, "optB88-vdW": -2.03, "RPBE": -1.55}, {"member": "RuAl(100)", "rev-vdW-DF2": -1.02, "r²SCAN+rVV10": -0.99, "optB88-vdW": -1.05, "RPBE": -0.72}, {"member": "RuAl(110)", "rev-vdW-DF2": -2.08, "r²SCAN+rVV10": -2.32, "optB88-vdW": -1.99, "RPBE": -1.59}, {"member": "hexagonal MoSi₂(10-11)", "note": "It moves an atom of the slab by 0.78 Å, so it doesn't simply lie on the face as that was cut.", "rev-vdW-DF2": -1.48, "r²SCAN+rVV10": -1.64, "optB88-vdW": -1.44, "RPBE": -0.92}, {"member": "tetragonal MoSi₂(110)", "rev-vdW-DF2": -1.2, "r²SCAN+rVV10": -1.26, "optB88-vdW": -1.14, "RPBE": -0.68}, {"member": "tetragonal MoSi₂(112)", "rev-vdW-DF2": -0.91, "r²SCAN+rVV10": -0.99, "optB88-vdW": -0.94, "RPBE": -0.62}, {"member": "β-Mo₂N(001)", "note": "In DFT 1 of its 3 starts didn't stay whole, and the lowest of those became PH* + H*, so this minimum may be a high and short-lived one, whose energy is no guide to how strongly the face binds it.", "rev-vdW-DF2": -1.71, "r²SCAN+rVV10": -1.86, "optB88-vdW": -1.68, "RPBE": -1.14}, {"member": "δ-Ni₂Si(100)", "rev-vdW-DF2": -1.66, "r²SCAN+rVV10": -1.85, "optB88-vdW": -1.58, "RPBE": -1.17}, {"member": "η₂-CuAl(001)", "rev-vdW-DF2": -1.26, "r²SCAN+rVV10": -1.3, "optB88-vdW": -1.31, "RPBE": -0.86}, {"member": "θ-CuAl₂(001)", "rev-vdW-DF2": -0.88, "r²SCAN+rVV10": -0.94, "optB88-vdW": -0.9, "RPBE": -0.56}, {"member": "θ-CuAl₂(101)", "rev-vdW-DF2": -0.81, "r²SCAN+rVV10": -0.99, "optB88-vdW": -0.79, "RPBE": -0.4}], "agreement": {"margin": 0.05, "all methods but RPBE": {"on_each_member's_sign": {"agree": 36, "disagree": 0}, "on_each_pair's_order": {"agree": 542, "disagree": 17, "too_close_to_tell": 71}}, "all methods": {"on_each_member's_sign": {"agree": 36, "disagree": 0}, "on_each_pair's_order": {"agree": 520, "disagree": 32, "too_close_to_tell": 78}}, "r²SCAN+rVV10 against rev-vdW-DF2": {"on_each_member's_sign": {"agree": 36, "disagree": 0}, "on_each_pair's_order": {"agree": 555, "disagree": 7, "too_close_to_tell": 68}, "mean_difference": -0.178, "mean_absolute_difference_as_percent_of_the_mean_size": 12.3, "mean_absolute_difference_in_changes_between_members_as_percent_of_their_mean_size": 19.6}, "optB88-vdW against rev-vdW-DF2": {"on_each_member's_sign": {"agree": 36, "disagree": 0}, "on_each_pair's_order": {"agree": 572, "disagree": 1, "too_close_to_tell": 57}, "mean_difference": 0.0528, "mean_absolute_difference_as_percent_of_the_mean_size": 4.3, "mean_absolute_difference_in_changes_between_members_as_percent_of_their_mean_size": 11.0}, "RPBE against rev-vdW-DF2": {"on_each_member's_sign": {"agree": 36, "disagree": 0}, "on_each_pair's_order": {"agree": 548, "disagree": 8, "too_close_to_tell": 74}, "mean_difference": 0.477, "mean_absolute_difference_as_percent_of_the_mean_size": 32.6, "mean_absolute_difference_in_changes_between_members_as_percent_of_their_mean_size": 19.2}}}]}